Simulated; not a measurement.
{"formula": "Pt5Zn2Si", "space_group": "Pbam", "property": "optical response and colour of a metal", "method": {"name": "r²SCAN", "program": "dft", "known_error": "In our tests on 21 metals, its reflectance near 633 nm missed the measured one by 4 percentage points in the median, but by 19 to 28 in copper, TiN and AuAl₂, and in an earlier test by 38 in VN."}, "notes": ["The spectrum is that of independent particles, without local fields or spin–orbit coupling. The free electrons' damping isn't calculated, but taken as 0.1 eV. The transitions between bands are smeared by 0.1 eV, and their lifetimes, which would smooth peaks and dips, are left out.", "A reflectance is a flat surface's at normal incidence, and the colour is that of its mirror reflection in daylight. They and ε are means over polarisations. The film is free-standing and has that mean ε, and the sunlight is AM1.5G. The sphere is far smaller than the wavelength, and a value for a range is a mean over photon energy.", "The lowest plasmon is taken as the first energy at which ε₁ rises through zero with an ε₂ under 2, or under 5 if that zero is sharp. The strongest peak of energy loss can lie far higher. Over 8 eV ε₁ often grazes zero, so the plasmon can be many eV wide, and another zero could have counted. Its energy hasn't been tested against measurement."], "values": {"unscreened_plasma_energy_of_free_electrons_eV": 3.33, "least_unscreened_plasma_energy_over_polarisations_eV": 2.89, "polarisation_of_plasmon_and_onset": "along b", "lowest_plasmon_eV": 18.56, "interband_onset_eV": null, "reflectance_percent": {"450 nm": 55, "550 nm": 62, "633 nm": 65, "650 nm": 67}, "permittivity_at_633_nm": {"ε1": -10, "ε2": 23}, "interband_ε2": {"0.5 eV": 31, "0.75 eV": 46, "1 eV": 59, "1.25 eV": 61, "1.5 eV": 49, "2 eV": 22, "3 eV": 12, "5 eV": 7.4}, "plasmonic_quality_−ε1/ε2_at_633_nm": 0.46, "colour_CIELAB": {"L*": 83, "a*": -1, "b*": 6, "C*": 6}, "sunlight_absorbed_by_an_opaque_piece_percent": 36, "daylight_through_a_10_nm_film_percent": 21, "width_of_hyperbolic_range_eV": 0.0, "absorption_of_a_small_sphere_in_water_um2_per_um3": {"400 to 700 nm": 16, "700 to 1350 nm": 2.7}, "mean_interband_ε2_from_800_to_2500_nm": 51}, "structure": {"cell": {"a": 5.477, "b": 10.496, "c": 3.997}, "sites": [["Pt", "2a", 0, 0, 0], ["Pt", "4g", 0.0811, 0.2709, 0], ["Pt", "4h", 0.1848, 0.5995, 0.5], ["Zn", "4h", 0.1541, 0.8538, 0.5], ["Si", "2c", 0, 0.5, 0]], "relaxed_in": "r²SCAN", "starting_structure": "a calculated one from the Alexandria database"}, "ground_state": {"method": "r²SCAN", "program": "dft", "energy_above_hull_meV_per_atom": 15, "magnetic_order": "none"}, "notes_on_the_results": {"notes": ["The free electrons' plasma energy is 3.33 eV (3.1 along a, 3.9 along b and 2.9 along c). The plasmon is given for light polarised along b, where the crystal conducts best. That polarisation's ε₁ first rises through zero at 0.45 eV, but with an ε₂ of 45 that is too damped to count as a plasmon. The lowest zero that is sharp, or has little loss, is the plasmon at 18.56 eV.", "Up to 8 eV, the mean ε₂ of the transitions between bands has a local peak of 63 at 1.2 eV. For light polarised along b, the ε₂ of the transitions between bands is already over 1 at 0.3 eV, the lowest energy that is looked at, so no onset is given. A clear window, in which it stays under 1 just above the plasmon, is looked for only where the plasmon lies under 5 eV.", "At 633 nm, by axis, ε is −4.4 + 22i along a, −19 + 22i along b and −7.5 + 24i along c. Depending on the polarisation, it reflects 59% along a, 74% along b and 63% along c, a contrast of 15 points.", "The absorption of a small sphere of it in water has no strong, clear peak between 0.5 and 5 eV, but rises to 53 μm² per μm³ by 5 eV. The sphere's plasmon needs ε₁ near −3.5 and a small ε₂.", "From 3.98 eV to 4.27 eV, ε₁ is negative for one polarisation and positive for another, and that is the widest of several such stretches. But to count as hyperbolic it has to be larger in size than ε₂ in both, and no such range is 0.05 eV wide. Within that stretch it comes nearest at 4.12 eV, where ε is −0.53 + 7.8i along a, 0.09 + 7.0i along b and 0.55 + 7.8i along c."]}, "run_times": {"this_property": ["r²SCAN single point with independent-particle optics (16 atoms, 252 k-points, 126-point k-mesh for the optics, 241 bands, k·p interpolation between the k-points): 5.0 min on 4 vCPUs (AMD EPYC)."]}}